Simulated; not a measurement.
{"formula": "C4H16CoN11O3", "space_group": "C2/c", "property": "refractive index and optical absorption", "method": {"name": "r²SCAN+rVV10 by independent particles, moved to HSE06's gap, without excitons, local fields, phonons or spin–orbit coupling", "program": "dft"}, "notes": ["The onsets rest on HSE06's gap, which is too narrow in such crystals, and leave out excitons, which lower a real edge and so take back much of that error, or reverse it. In our two tests, that gap lay 0.3 and 0.4 eV above the measured edge of absorption.", "Coordinates of k are in the reciprocal axes of the conventional cell.", "The remaining notes are on the crystal's structure and ground state.", "r²SCAN makes azides too stable beside N₂. So an azide can seem stable though the real one would release energy by giving off N₂.", "In a crystal of molecules, the gap in r²SCAN+rVV10 was typically 35 to 45% narrower than by G₀W₀ in our tests."], "caution": "Some of these results are doubtful; see the notes after them.", "values": {"refractive_index_at_long_wavelengths": 1.78, "electronic_permittivity": 3.16, "refractive_index_at_589_nm": 1.82, "refractive_index_at_589_nm_by_polarisation": {"at 40° from c": 1.63, "along b": 1.88, "at 50° from a": 1.93}, "birefringence_at_long_wavelengths": 0.258, "birefringence_at_589_nm": 0.299, "abbe_number": 25, "onset_of_direct_absorption_at_1_per_μm_eV": 3.83, "onset_above_band_gap_eV": 0.07, "onset_of_direct_absorption_at_10_per_μm_eV": 4.24, "direct_absorption_at_589_nm_per_μm": 0, "efficiency_of_an_ideal_solar_cell_0.5_μm_thick_by_direct_absorption_percent": 0.2}, "structure": {"cell": {"a": 13.459, "b": 9.372, "c": 9.232, "beta": 100.02}, "sites": [["Co", "4e", 0, 0.1986, 0.25], ["C", "8f", 0.1614, 0.1319, 0.1043], ["C", "8f", 0.1847, 0.2778, 0.1714], ["O", "4e", 0, 0.8018, 0.25], ["O", "8f", 0.0538, 0.3986, 0.8528], ["N", "4e", 0, 0.669, 0.25], ["N", "8f", 0.078, 0.1877, 0.4485], ["N", "8f", 0.0869, 0.3428, 0.1857], ["N", "8f", 0.0944, 0.0587, 0.1919], ["N", "8f", 0.1262, 0.2889, 0.4994], ["N", "8f", 0.1742, 0.3832, 0.5533], ["H", "8f", 0.0543, 0.3792, 0.0842], ["H", "8f", 0.0619, 0.0283, 0.6361], ["H", "8f", 0.0954, 0.4307, 0.2527], ["H", "8f", 0.1193, 0.1434, -0.0075], ["H", "8f", 0.1358, 0.0222, 0.2876], ["H", "8f", 0.2241, 0.3445, 0.1029], ["H", "8f", 0.2299, 0.07, 0.1018], ["H", "8f", 0.2304, 0.2685, 0.2806]], "relaxed_in": "r²SCAN+rVV10", "starting_structure": "a measured one from the Crystallography Open Database"}, "ground_state": {"method": "r²SCAN+rVV10", "program": "dft", "energy_above_hull_meV_per_atom": 275, "magnetic_order": "none"}, "notes_on_the_results": {"notes": ["The shift to HSE06's gap, of 1.48 eV, is probably set by d or f levels. It would then be false for the other transitions, and this spectrum far from the real one.", "Every transition is moved up by 1.48 eV, which makes the least direct gap 3.78 eV, as in HSE06. The band gap in HSE06 is 3.75 eV, and without phonons nothing is absorbed between the two.", "The transition across r²SCAN+rVV10's least direct gap, at the zone-boundary point k = (1, 0, 0), is forbidden or nearly so: its Kane energy 2|p|²/m is under 0.01 eV. The first transition at that point whose mean Kane energy is 1 eV or more lies 1.40 eV higher.", "Some polarisation reaches 1 per μm at 3.80 eV, and at 4.29 eV all of them do, a spread of 0.49 eV. The first polarisation lies at 28° from c and the last at 28° from a, 80° apart. In between, the strongest absorption falls back to 0.10 per μm, at 4.10 eV.", "Up to 11 eV, the mean ε₂, smoothed by 0.1 eV, has 6 peaks, of which the lowest in energy and the most prominent are 1.0 at 4.3 eV, 1.2 at 4.7 eV, 4.2 at 5.2 eV and 5.6 at 7.1 eV.", "If this gap lies between the filled and the empty d levels of Co, HSE06 may overstate it, since in pyrite it sets such levels over 1 eV farther apart than GW does (Zhang and Jiang, 2021, Front. Chem. 9, 747972). The onsets would then be too high, and the index too low."], "on_the_method": {"known_error": "In our test on pyrite, in which so large a shift was set by d levels, this method put the edge of absorption over 1 eV too high."}}, "run_times": {"this_property": ["HSE06 single point with band energies (70 atoms, 18 k-points, bands at 5 k-points): 46 s on 32 vCPUs (Intel Xeon).", "r²SCAN+rVV10 single point with independent-particle optics (70 atoms, 30 k-points, 284 bands, k·p interpolation between the k-points): 80 s on 16 vCPUs (Intel Xeon).", "r²SCAN+rVV10 single point with independent-particle optics (70 atoms, 30 k-points, 1 k-point for the optics, 97 empty bands): 24 s on 16 vCPUs (AMD EPYC).", "Together these used 52 vCPU-minutes."]}}